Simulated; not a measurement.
{"material": "amorphous SiO₂/largely crystalline HfO₂ with an oxide layer of 75% Al and 25% Ce", "family": "dipole layers between amorphous silica and largely crystalline hafnia", "design": {"dopant": "Al", "codopant": "Ce", "share": 25}, "added_cations_1e14_per_cm2": {"Al": 5.44, "Ce": 1.81}, "method": "Learned potentials made this structure. NEP89 quenched the two films, and PET-MAD relaxed them, and then, with every mass set to 25 u, melted the middle of the stack at 5000 K, held it at 3200 K for 4.5 ps, cooled it to 1400 K in 9 ps and then to 100 K, and relaxed it. r²SCAN at 500 eV (PAW, Γ point, dipole correction) then relaxed it for up to 12 steps, towards 0.12 eV/Å. Atoms tagged 0 stayed where the potentials put them, and those tagged 2 moved as one body. The undoped stacks' and crystalline oxides' values were calculated beforehand in the DFT code, with the same PAW files. A threshold shift is the vacuum step of a blank, which is the same stack with a layer of HfO₂, less this stack's.", "check_against_measurements": "This method missed its check: for six elements, differences between mean shifts were 0.32 V off, where 0.25 was allowed and predicting no change gives 0.44. That supports a large change's direction, and not its size. The other quantities are unchecked. Measured with Al alone, in other stacks: +40 mV for each 10¹⁴/cm² (Suarez-Segovia et al., IEEE Electron Device Letters), and +0.12 V for 0.56 nm of its oxide (Zheng et al., IEEE Transactions on Electron Devices, 2022). No measured shift was compared for Ce.", "limits": "There is no silicon channel, gate metal or fixed charge, and the layer was put at the interface by hand. The potentials have no explicit long-range electrostatics. PET-MAD's energies favour large dipoles more than r²SCAN's do, so it probably exaggerates differences between layers. The slab's free faces can set its gap. The melt's height is fixed by an assumed volume for each oxide, which the added thickness mostly repeats.", "note": "This is one small glass. Its step scatters from glass to glass by 0.6 to 1.2 V, depending on the layer, so only the mean of many is a prediction. A state's shares are as the DFT code divides it among the atoms, and another division would give other shares.", "zero_of_the_shifts": "The blank only adds HfO₂ to HfO₂, which should shift nothing, yet its vacuum step lies 0.26 ± 0.05 V from that of the stack with no layer, for an unknown cause. So the zero of these shifts is unsure by about that much, and those from the blank were mostly more negative than the measured ones. This layer's mean shift is negative from the blank and positive from the stack with no layer, so the calculation doesn't show which way it moves a threshold.", "threshold_shift_of_all_cells_V": {"mean": -0.021, "standard_error": 0.073, "cells": 122, "mean_from_the_stack_with_no_layer": 0.248}, "r2SCAN": {"vacuum_step_hafnia_less_silica_eV": -2.189, "slab_gap_eV": 1.339, "highest_filled_state_shares": {"O": 0.96, "Si": 0.02, "Hf": 0.0, "Al": 0.01, "Ce": 0.0}, "lowest_empty_state_shares": {"O": 0.04, "Si": 0.0, "Hf": 0.0, "Al": 0.0, "Ce": 0.96}, "threshold_shift_V": 1.163, "largest_force_left_eV_per_angstrom": 0.112, "dopants": {"Al": {"effective_coordination_number": 3.9, "oxygen_bond_angstrom": 1.763, "share_of_its_oxygens_on_Si": 0.55, "share_of_its_oxygens_on_Hf": 0.41}, "Ce": {"effective_coordination_number": 4.13, "oxygen_bond_angstrom": 2.2, "share_of_its_oxygens_on_Si": 0.22, "share_of_its_oxygens_on_Hf": 0.67}}, "Si_O_Si_bridges": 41, "oxygens_on_one_Si": 14, "O_O_bonds": 0}, "structure_from_the_learned_potentials": {"cell_angstrom": [10.5, 10.5, 29.0], "elements": "O Si O Si O O O O O O Si O Si O O O O Si O Si O O O Si O O Si O O O O Si Si Si O O Si O Si O O O O O O O Si Si Si O Si O Si Si O Si O O O O Si O Si Si O O O O O O Si O O Hf O O O O O O O Hf O O Hf O O Hf Hf Hf Hf O O O O O Hf O O O O O Hf O Hf Hf Hf O Hf O Hf Hf O O O Hf O Hf Hf O O O O Hf O O O O O O Hf O O Hf O O Hf O O Hf Hf O O O Al O O Al O O O O Al O O O Ce Al O Ce O O O Al Al", "tags": "100011000101101101011011100110011111000111001110001001111000010000000100112112122211122211122211212112212121122112112112212212222112221121122211111111111111111111111", "positions_angstrom": [[1.228, 2.998, 10.611], [8.499, 0.38, 6.664], [6.005, 5.307, 8.256], [9.253, 5.872, 7.199], [6.708, 10.212, 11.977], [7.028, 3.702, 10.145], [2.183, 1.842, 8.445], [8.112, 10.235, 8.107], [0.698, 2.908, 6.524], [6.152, 9.074, 9.668], [9.8, 2.844, 7.371], [7.521, 6.067, 10.592], [0.995, 1.815, 9.582], [5.594, 0.103, 7.638], [1.056, 0.38, 10.421], [8.599, 0.418, 14.671], [1.512, 9.627, 8.113], [6.748, 8.811, 11.167], [10.091, 1.973, 8.708], [8.752, 6.966, 10.083], [4.484, 3.882, 10.17], [7.318, 10.379, 5.652], [6.767, 1.112, 9.842], [4.801, 3.545, 11.78], [1.941, 7.342, 18.493], [7.854, 5.862, 6.367], [1.434, 7.113, 6.35], [8.3, 8.379, 10.788], [2.65, 8.681, 10.103], [1.994, 0.681, 6.084], [9.397, 4.352, 7.738], [1.228, 8.434, 13.819], [7.542, 9.828, 15.216], [0.744, 6.221, 11.803], [2.144, 5.84, 11.134], [5.783, 7.897, 12.137], [5.011, 2.874, 6.449], [5.503, 6.865, 6.149], [4.252, 7.87, 6.157], [7.02, 8.681, 14.223], [2.093, 7.512, 14.847], [1.986, 9.392, 12.663], [9.069, 6.907, 8.462], [4.816, 9.271, 5.441], [10.123, 6.403, 10.683], [3.394, 3.594, 12.536], [6.783, 1.256, 11.458], [2.5, 8.381, 8.505], [2.096, 2.129, 6.84], [8.59, 2.023, 6.642], [2.248, 9.972, 11.016], [5.71, 4.23, 5.868], [5.738, 3.947, 9.132], [7.318, 4.705, 11.454], [5.887, 4.666, 12.249], [5.538, 8.255, 13.724], [8.49, 4.529, 12.52], [1.685, 7.072, 7.969], [0.053, 6.23, 6.231], [9.991, 10.393, 6.358], [1.025, 9.971, 6.583], [5.473, 2.075, 11.977], [6.66, 10.376, 8.819], [6.28, 5.552, 6.655], [3.852, 8.416, 7.623], [5.303, 1.534, 5.567], [3.381, 3.003, 6.415], [5.571, 2.79, 7.994], [1.128, 8.597, 5.755], [6.305, 0.204, 15.879], [5.718, 0.02, 6.014], [2.946, 6.941, 5.664], [5.458, 3.989, 17.232], [6.393, 7.582, 19.575], [6.485, 9.2, 21.739], [7.273, 2.392, 18.303], [2.962, 3.664, 18.454], [6.482, 3.954, 21.741], [2.683, 0.354, 17.75], [8.235, 3.628, 23.552], [8.235, 8.879, 23.552], [4.733, 5.068, 22.034], [4.436, 2.27, 15.549], [1.276, 9.264, 19.966], [9.987, 1.681, 19.333], [9.983, 9.202, 21.736], [1.241, 1.185, 23.499], [8.233, 10.316, 22.026], [3.435, 3.757, 16.528], [3.28, 1.747, 19.325], [6.366, 4.222, 19.076], [9.987, 1.227, 21.545], [4.735, 1.185, 23.498], [2.981, 3.955, 21.741], [1.697, 2.84, 16.075], [4.861, 7.112, 14.62], [4.735, 10.315, 22.027], [6.551, 9.413, 18.633], [1.232, 3.625, 23.559], [1.056, 5.379, 19.901], [4.594, 9.605, 14.029], [6.484, 6.478, 21.55], [2.983, 7.731, 23.131], [8.274, 4.701, 19.938], [2.983, 2.478, 23.126], [4.116, 0.151, 16.163], [9.984, 2.481, 23.127], [6.668, 6.142, 18.403], [8.598, 9.544, 18.227], [1.229, 8.878, 23.553], [1.234, 5.066, 22.034], [0.126, 7.587, 19.59], [4.973, 1.179, 17.765], [2.986, 1.232, 21.539], [8.297, 0.388, 19.857], [3.033, 5.756, 19.075], [4.73, 3.626, 23.555], [6.258, 0.933, 19.376], [3.002, 9.057, 18.829], [9.987, 3.95, 21.74], [8.227, 1.188, 23.496], [9.908, 6.209, 18.103], [1.24, 6.438, 23.503], [1.232, 10.318, 22.026], [8.56, 8.071, 19.655], [2.988, 6.481, 21.547], [2.982, 9.206, 21.744], [9.983, 6.477, 21.549], [8.236, 6.437, 23.505], [3.31, 5.785, 16.832], [6.311, 2.352, 16.388], [6.482, 1.228, 21.54], [4.735, 8.875, 23.552], [6.485, 7.729, 23.131], [4.402, 10.438, 19.913], [5.107, 2.596, 19.847], [9.984, 7.734, 23.128], [3.772, 8.728, 16.805], [9.777, 0.675, 17.616], [6.482, 2.48, 23.124], [8.236, 5.067, 22.032], [4.734, 6.435, 23.509], [7.341, 2.884, 14.884], [4.758, 5.147, 19.959], [3.572, 7.253, 15.791], [0.652, 4.804, 12.699], [0.444, 7.426, 12.837], [9.884, 4.813, 19.13], [9.979, 2.69, 14.221], [3.454, 0.387, 11.552], [10.106, 3.32, 18.401], [0.268, 9.253, 14.813], [8.391, 1.974, 13.84], [1.353, 1.574, 19.729], [9.723, 5.627, 15.01], [2.593, 0.509, 14.774], [0.544, 1.214, 15.674], [3.35, 0.036, 13.252], [10.346, 8.624, 17.836], [10.101, 7.238, 16.143], [8.242, 8.891, 16.363], [4.35, 7.632, 19.377], [8.084, 1.845, 12.156], [9.757, 4.4, 13.715], [2.023, 4.125, 11.626]]}, "structure_after_r2SCAN": {"cell_angstrom": [10.5, 10.5, 29.0], "elements": "O Si O Si O O O O O O Si O Si O O O O Si O Si O O O Si O O Si O O O O Si Si Si O O Si O Si O O O O O O O Si Si Si O Si O Si Si O Si O O O O Si O Si Si O O O O O O Si O O Hf O O O O O O O Hf O O Hf O O Hf Hf Hf Hf O O O O O Hf O O O O O Hf O Hf Hf Hf O Hf O Hf Hf O O O Hf O Hf Hf O O O O Hf O O O O O O Hf O O Hf O O Hf O O Hf Hf O O O Al O O Al O O O O Al O O O Ce Al O Ce O O O Al Al", "tags": "100011000101101101011011100110011111000111001110001001111000010000000100112112122211122211122211212112212121122112112112212212222112221121122211111111111111111111111", "positions_angstrom": [[1.295, 3.037, 10.603], [8.499, 0.38, 6.664], [6.005, 5.307, 8.256], [9.253, 5.872, 7.199], [6.794, 10.196, 11.911], [7.062, 3.707, 10.099], [2.183, 1.842, 8.445], [8.112, 10.235, 8.107], [0.698, 2.908, 6.524], [6.216, 9.039, 9.62], [9.8, 2.844, 7.371], [7.67, 6.061, 10.61], [1.009, 1.85, 9.581], [5.594, 0.103, 7.638], [1.117, 0.424, 10.444], [8.963, 0.308, 14.245], [1.512, 9.627, 8.113], [6.871, 8.8, 11.079], [10.091, 1.973, 8.708], [8.87, 6.981, 10.075], [4.537, 3.852, 10.231], [7.318, 10.379, 5.652], [6.672, 1.131, 9.81], [4.922, 3.531, 11.826], [2.414, 7.392, 18.31], [7.854, 5.862, 6.367], [1.434, 7.113, 6.35], [8.423, 8.405, 10.744], [2.681, 8.674, 10.087], [1.994, 0.681, 6.084], [9.397, 4.352, 7.738], [1.573, 8.535, 13.687], [7.909, 9.784, 14.89], [0.941, 6.301, 11.727], [2.319, 5.877, 11.032], [5.928, 7.833, 11.989], [5.011, 2.874, 6.449], [5.503, 6.865, 6.149], [4.252, 7.87, 6.157], [7.307, 8.575, 14.011], [2.388, 7.55, 14.699], [2.313, 9.472, 12.546], [9.069, 6.907, 8.462], [4.816, 9.271, 5.441], [10.282, 6.506, 10.654], [3.503, 3.633, 12.565], [6.852, 1.24, 11.4], [2.5, 8.381, 8.505], [2.096, 2.129, 6.84], [8.59, 2.023, 6.642], [2.381, 10.039, 10.907], [5.71, 4.23, 5.868], [5.738, 3.947, 9.132], [7.449, 4.668, 11.398], [6.051, 4.62, 12.264], [5.793, 8.207, 13.563], [8.684, 4.434, 12.372], [1.685, 7.072, 7.969], [0.053, 6.23, 6.231], [9.991, 10.393, 6.358], [1.025, 9.971, 6.583], [5.582, 2.041, 12.078], [6.66, 10.376, 8.819], [6.28, 5.552, 6.655], [3.852, 8.416, 7.623], [5.303, 1.534, 5.567], [3.381, 3.003, 6.415], [5.571, 2.79, 7.994], [1.128, 8.597, 5.755], [6.721, 0.216, 15.543], [5.718, 0.02, 6.014], [2.946, 6.941, 5.664], [5.941, 4.057, 16.855], [6.875, 7.607, 19.225], [6.983, 9.145, 21.361], [7.746, 2.407, 17.931], [3.496, 3.672, 18.071], [6.98, 3.898, 21.362], [3.144, 0.42, 17.468], [8.733, 3.572, 23.173], [8.733, 8.823, 23.174], [5.231, 5.012, 21.656], [4.879, 2.302, 15.228], [1.711, 9.427, 19.603], [10.472, 1.739, 18.97], [10.481, 9.146, 21.357], [1.739, 1.13, 23.121], [8.731, 10.261, 21.648], [3.885, 3.82, 16.152], [3.762, 1.809, 18.998], [6.863, 4.254, 18.681], [10.485, 1.172, 21.166], [5.233, 1.13, 23.12], [3.479, 3.899, 21.363], [2.126, 2.937, 15.732], [5.141, 7.059, 14.446], [5.233, 10.26, 21.648], [7.037, 9.439, 18.268], [1.73, 3.57, 23.181], [1.568, 5.268, 19.539], [4.883, 9.587, 13.839], [6.982, 6.422, 21.171], [3.481, 7.676, 22.752], [8.785, 4.674, 19.57], [3.481, 2.423, 22.748], [4.531, 0.211, 15.872], [10.482, 2.426, 22.749], [7.197, 6.181, 18.052], [9.076, 9.589, 17.887], [1.727, 8.823, 23.175], [1.732, 5.01, 21.655], [0.588, 7.659, 19.277], [5.447, 1.218, 17.424], [3.484, 1.176, 21.16], [8.791, 0.422, 19.487], [3.514, 5.763, 18.769], [5.228, 3.57, 23.176], [6.74, 0.958, 19.013], [3.496, 9.107, 18.546], [10.485, 3.895, 21.362], [8.725, 1.133, 23.118], [10.413, 6.242, 17.828], [1.738, 6.382, 23.124], [1.73, 10.262, 21.647], [9.028, 8.131, 19.332], [3.486, 6.426, 21.168], [3.48, 9.15, 21.366], [10.481, 6.422, 21.171], [8.734, 6.382, 23.126], [3.7, 5.834, 16.601], [6.758, 2.386, 16.06], [6.98, 1.172, 21.162], [5.233, 8.82, 23.174], [6.983, 7.674, 22.753], [4.901, 10.436, 19.554], [5.612, 2.612, 19.509], [10.482, 7.678, 22.75], [4.175, 8.777, 16.551], [10.304, 0.683, 17.276], [6.98, 2.425, 22.746], [8.734, 5.012, 21.653], [5.232, 6.379, 23.13], [7.885, 2.876, 14.613], [5.261, 5.148, 19.586], [3.888, 7.299, 15.605], [0.837, 4.9, 12.624], [0.705, 7.527, 12.775], [10.404, 4.798, 18.777], [10.378, 2.624, 13.873], [3.66, 0.443, 11.274], [10.494, 3.337, 17.947], [0.695, 9.416, 14.688], [8.79, 1.888, 13.51], [1.83, 1.839, 19.381], [9.901, 5.539, 14.886], [3.007, 0.632, 14.503], [0.979, 1.273, 15.345], [3.756, 0.126, 12.983], [10.802, 8.626, 17.496], [10.419, 7.207, 15.859], [8.681, 8.902, 16.037], [4.848, 7.649, 19.05], [8.248, 1.807, 11.891], [9.943, 4.357, 13.562], [2.179, 4.169, 11.55]]}, "run_times": ["melt and quench of 2 cells with the learned potential PET-MAD, 64 runs (165 atoms): 2,062 to 5,563 s each on 4 vCPUs (AMD EPYC, Intel Xeon).", "r²SCAN relaxation, 128 runs (165 atoms): 349 to 7,947 s each on 16 vCPUs (AMD EPYC, Intel Xeon).", "HSE06 single point, 4 runs (165 atoms): 695 to 924 s each on 16 vCPUs (AMD EPYC)."]}